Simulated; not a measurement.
{"formula": "Na2PtH4", "space_group": "I4/mmm", "property": "electronic permittivity and Born charges", "method": {"name": "HSE06 perturbation theory, with the ions held, on the structure from r²SCAN", "program": "dft", "known_error": "In our tests of HSE06 on 19 crystals without moments, the electronic permittivity was typically 2% from the measured one, and at worst 35% too low."}, "notes": ["The indices and the reflectance, at normal incidence, hold well below the gap and above the vibrations, and the polarisability is by Clausius and Mossotti's relation. A single permittivity is a mean over directions, and the single index and the reflectance follow from the mean electronic permittivity. The principal indices are listed lowest first, and the birefringence is their spread.", "Tensors have x along a and y in the plane of a and b, and a Born tensor is that of the atom at its site's listed position, with a row for each direction of the field.", "The structure's stability wasn't tested in HSE06.", "The values leave out spin–orbit coupling.", "The remaining notes are on the crystal's structure and ground state.", "The gap in r²SCAN is typically 20 to 30% too narrow, by our tests.", "With spin–orbit coupling a gap in r²SCAN is usually too narrow, so it needn't be nearer the real one than the gap without."], "values": {"electronic_permittivity": 3.2, "refractive_index": 1.79, "principal_refractive_indices": [1.758, 1.806, 1.806], "birefringence": 0.048, "reflectance_below_the_gap": 0.08, "electronic_polarisability_Å3_per_formula_unit": 9.09, "electronic_permittivity_tensor": [[3.26, 0, 0], [0, 3.26, 0], [0, 0, 3.09]], "born_charges_e": [{"site": "Na", "mean": 1.04, "tensor": [[1.03, 0, 0], [0, 1.03, 0], [0, 0, 1.07]]}, {"site": "Pt", "mean": -0.81, "tensor": [[-0.4, 0, 0], [0, -0.4, 0], [0, 0, -1.64]]}, {"site": "H", "mean": -0.32, "tensor": [[-0.41, -0.48, 0], [-0.48, -0.41, 0], [0, 0, -0.12]]}]}, "structure": {"cell": {"a": 5.209, "c": 6.627}, "sites": [["Na", "4d", 0, 0.5, 0.25], ["Pt", "2a", 0, 0, 0], ["H", "8h", 0.2231, 0.2231, 0]], "relaxed_in": "r²SCAN", "starting_structure": "a measured one, of the deuterated compound, from the Crystallography Open Database"}, "ground_state": {"method": "r²SCAN", "program": "dft", "energy_above_hull_meV_per_atom": 0, "magnetic_order": "none"}, "run_times": {"this_property": ["HSE06 single point (7 atoms, 75 k-points): 9 s on 16 vCPUs (AMD EPYC).", "HSE06 DFPT permittivity and Born charges with their ground state (7 atoms, 75 k-points, further k-points of its own for the field's response): 32 s on 16 vCPUs (Intel Xeon).", "Together these used 11 vCPU-minutes."]}}